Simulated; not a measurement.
{"formula": "CaPuCl6", "space_group": "R-3", "property": "magnetic ground state among collinear orders", "method": {"name": "r²SCAN+rVV10", "program": "dft", "known_error": "On compounds of Ce, Yb and the actinides in our tests, it told rightly whether a magnet has a net moment or is an antiferromagnet in 29 of 41, and gave moments to 30 of 43 that have no magnetic order."}, "notes": ["The moments are spins alone, and a site's is that within a sphere whose radius is about 0.4 of its atom's shortest bond.", "The values with spin–orbit coupling rest on a further run, with no atom moved and the spins started along c. All the others leave it out. A small change in an actinide's spin doesn't show that the coupling matters little.", "A partly filled 5f shell has several states in r²SCAN, and a calculation can end in one that is up to 0.1 eV per atom above the lowest, with another gap and another ranking of the magnetic orders.", "The moments on plutonium are the spins alone, without the orbital moment, which opposes the spin and is usually as large or larger. The real moments on plutonium, and their order, may be quite different, or they may vanish.", "r²SCAN puts the filled 5f levels of plutonium too high and the empty ones too low, so the real gap may be much wider than r²SCAN's, as it was by 1.5 to 2 eV in our tests of three dioxides."], "caution": "Some of these results are doubtful; see the notes after them.", "structure": {"cell": {"a": 6.439, "c": 18.705}, "sites": [["Ca", "3a", 0, 0, 0], ["Pu", "3b", 0, 0, 0.5], ["Cl", "18f", -0.0134, 0.3182, 0.5827]], "relaxed_in": "r²SCAN+rVV10", "starting_structure": "a calculated one from the Alexandria database"}, "values": {"magnetic_order": "ferromagnetic", "kind_of_order_is_decided_in_this_method": false, "net_moment_μB_per_formula_unit": 4.0, "magnetisation_T": 0.21, "site_moments_μB": {"Pu": 3.86}, "with_spin_orbit": {"sizes_of_spin_moments_μB": {"Pu": 3.67}, "net_spin_moment_μB_per_formula_unit": 3.84}, "without_it_on_the_same_k_points": {"sizes_of_spin_moments_μB": {"Pu": 3.86}, "net_spin_moment_μB_per_formula_unit": 4.0}, "list_of_orders": [{"order": "parallel spins", "energy_meV_per_magnetic_atom": 0}, {"order": "spins opposed in 2/3 of the Pu–Pu pairs at 6.44 Å and 1/3 at 7.26 Å", "energy_meV_per_magnetic_atom": 0.3}, {"order": "spins opposed in 2/3 of the Pu–Pu pairs at 6.44 Å and 2/3 at 7.26 Å", "energy_meV_per_magnetic_atom": 0.5}, {"order": "spins opposed in none of the Pu–Pu pairs at 6.44 Å and all at 7.26 Å", "energy_meV_per_magnetic_atom": 0.6}]}, "ground_state": {"method": "r²SCAN+rVV10", "program": "dft", "energy_above_hull_meV_per_atom": 26}, "notes_on_the_results": {"notes": ["By their coarse meshes of k-points, the list's energies can be several meV off.", "The lowest orders that were compared lie within 1 meV per magnetic atom of each other, so in this method the crystal would order only below about 10 K, if at all, unless other pairs of spins couple more strongly.", "The magnetic order is undecided, since the lowest states are too close to rank with confidence. One of them has opposed spins and no net moment, and the values are for another.", "This is the lowest state found from four collinear starts. The list's distances and energies, per Pu, are from rougher runs with fewer k-points, on the structure relaxed from parallel spins. With the full k-points, and relaxed only where that promised a gain, the best other state lies 0.3 meV per Pu higher. The gap depends on the order: in r²SCAN+rVV10 and on the same k-points, another state, with opposed spins and no net moment, has a gap that is 0.09 eV wider. In the rougher runs, an opposed order at +0.6 meV per Pu has a gap in r²SCAN+rVV10 that is 0.19 eV wider than parallel spins'."]}}